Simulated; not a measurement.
{"formula": "GeO2", "space_group": "P3_121", "property": "point defect", "of": {"defect": "O vacancy"}, "method": {"name": "DD-RSH-CAM supercell at one k-point, with the atoms relaxed from where r²SCAN left them after a search in PBEsol, and corrected for its size, with r²SCAN's changes of energy in a larger supercell of 162 atoms", "program": "VASP 6.6.1, with our DFT code for the band gap and the permittivities, and pydefect 0.10.1 for the correction", "known_error": "Seven anion vacancies' levels were 0.2 eV from measured ones on average; those tests had no larger supercell and no relaxation in the hybrid."}, "notes": ["Charges from +2 to 0 were calculated, in a supercell of 72 atoms whose images lie 10.0 Å apart. There, at one mean-value k-point, away from Γ, VASP relaxed eight defect structures with PBEsol, and then, with r²SCAN, the best at each charge that the defect held. A relaxation stops, often at its first step in the second functional, once it is predicted to gain under 4 meV more in the first or 8 meV in the second, and that gain is counted. One that runs out of steps may have up to 50 meV left. The size correction (after Kumagai and Oba) uses a static permittivity of 5.9 to 6.0 by axis.", "Only the nearest neighbours are listed, so longer bonds may be left out.", "In our tests on nine oxides of Zn, Cd or main-group metals, DD-RSH-CAM's gap was always wider than the measured one, by 0.7 eV on average. So this gap may be too wide, and levels may lie nearer one edge or both than is given.", "The remaining notes are on the crystal's structure and ground state.", "A real form can lie above another if it is made at high pressure or temperature. DFT can also misrank two forms, as r²SCAN puts rutile above anatase, and hcp Co above bcc.", "The gap in r²SCAN is typically 20 to 30% too narrow, by our tests."], "caution": "Some of these results are doubtful; see the notes after them.", "structure": {"cell": {"a": 4.988, "c": 5.676}, "sites": [["Ge", "3a", 0.4511, 0, "1/3"], ["O", "6c", 0.093, 0.6969, 0.4233]], "relaxed_in": "r²SCAN", "starting_structure": "a measured one from the Crystallography Open Database"}, "values": {"host_band_gap_eV": 8.56, "stable_charges": [2, 0], "further_charges_may_be_stable": true, "transition_levels": [{"charges": "+2/0", "above_valence_band_eV": 4.31, "below_conduction_band_eV": 4.25}]}, "ground_state": {"method": "r²SCAN", "program": "our DFT code", "energy_above_hull_meV_per_atom": 58, "magnetic_order": "none"}, "notes_on_the_results": {"notes": ["VASP then relaxed the perfect cell and three of the defect's structures in DD-RSH-CAM, on the same lattice. The perfect cell's atoms moved by up to 0.11 Å, which gained 2.65 eV, and the defect's structures were given the same moves beforehand. The valence-band top is the perfect cell's highest level, moved by r²SCAN's step from its k-point to the true top. The gap of 8.56 eV is DD-RSH-CAM's by our DFT code on r²SCAN's structure, plus the 0.63 eV by which relaxing widened it at the cell's k-point. DD-RSH-CAM's share of exact exchange falls from 100% at short range to 34% at long range, which is the inverse of the crystal's electronic permittivity, and is half way between at 0.4 Å.", "With r²SCAN, VASP also relaxed the states that are stable or nearly so in a larger supercell, of 162 atoms whose images lie 14.3 Å apart, and corrected them likewise. That changed their energies by +0.10 eV at +2, −0.01 eV at +1 and −0.01 eV at 0. DD-RSH-CAM wasn't run in that cell, and its energies at those charges are given the same changes.", "As the Fermi level rises through the gap, the defect's charge goes from +2 to 0. (+2/0) lies 4.31 eV above the valence-band top and 4.25 eV below the conduction-band bottom. It takes more than one electron at once (negative U), and there the charge +1 lies 1.57 eV higher. No negative state was found to be stable in the gap.", "Counting from the valence-band top, the study from r²SCAN's energies, in HSE06's gap of 5.5 eV, has (+2/0) at 2.47 eV. That puts (+2/0) 3.00 eV below HSE06's conduction-band bottom.", "At a charge of +2, one Ge atom nearby moves 1.4 Å away from the site, and then has 4 O at 1.70 to 1.87 Å, while one other Ge atom moves 1.1 Å away from the site. At a charge of 0, its 2 nearest Ge (at first 1.71 Å away) move about 0.3 Å inwards.", "The defect's own relaxation in DD-RSH-CAM gained 0.51 eV at +2, 0.11 eV at +1 and 0.06 eV at 0.", "No run was made at a negative charge, since the search stops where PBEsol shows no level of the defect's own for more electrons, so such a state isn't ruled out.", "The remaining notes are on the crystal's structure and ground state.", "The crystal lies 58 meV per atom above another structure of this formula, one from the Materials Project in space group P4_2/mnm."]}, "run_times": {"this_property": ["Our DFT code, r²SCAN DFPT permittivity and Born charges with their ground state (9 atoms, 100 k-points, 100-point k-mesh for the density and further k-points of its own for the field's response): 11 s on 4 vCPUs (AMD EPYC).", "Our DFT code, RPA@r²SCAN dielectric matrix at one q-point with its ground state (9 atoms, 9 k-points, 1,098 empty bands, 150 eV screening cutoff): 22 s on 16 vCPUs (AMD EPYC).", "Our DFT code, DD-RSH-CAM single point (9 atoms, 4×4×4 k-mesh): 15 s on 16 vCPUs (AMD EPYC).", "Our DFT code, DD-RSH-CAM's screened stand-in single point with band energies (9 atoms, 4×4×4 k-mesh, bands at 3 k-points): 26 s on 16 vCPUs (AMD EPYC).", "Our DFT code, r²SCAN single point (9 atoms, 100 k-points): 4 s on 4 vCPUs (AMD EPYC).", "Our DFT code, HSE06 single point with band energies (9 atoms, 4×4×4 k-mesh, bands at 3 k-points): 20 s on 16 vCPUs (AMD EPYC).", "Our DFT code, r²SCAN single point with band energies (9 atoms, 144 k-points, bands at 4 k-points): 5 s on 4 vCPUs (AMD EPYC).", "Our DFT code, r²SCAN DFPT Γ-point phonons, permittivity and Born charges with their ground state (9 atoms, 100 k-points, 100-point k-mesh for the density and further k-points of its own for the field's response): 9 s on 16 vCPUs (AMD EPYC).", "pydefect, finite-size charge corrections, 10 runs: 2 s each on 4 vCPUs (Intel Xeon), summing to 20 s.", "Its runs, timed or not, include those on the perfect crystal, and the semilocal search for the defect's structures."]}}